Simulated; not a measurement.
{"formula": "CaFe2SnO6", "space_group": "R3", "property": "orbital make-up of the electronic states", "method": {"name": "r²SCAN+U (U = 2.5 eV on Fe), with Löwdin's projections of the states", "program": "our DFT code", "known_error": "In our tests on eleven compounds of Cr to Ni, VASP's U, which acts on other orbitals than our DFT code's, gave the d states 1 to 9 points more of the valence edge, in one made the lowest empty state another band's, and moved the d states' centre up by up to 0.4 eV and the anion's p down by up to 0.6 in the five where those were compared, while another choice of orbitals often changes a share by 10 to 60% of itself."}, "notes": ["Our DFT code projects the states on free atoms' orbitals, made orthogonal by Löwdin's method, and our own script averages over energy, so counts and shares are approximate.", "A shell's centre is the mean energy of the middle 80% of its filled states, over all its element's atoms, and its marks are the means around their 10% and 90% points. Its count includes its share of the bonds, so a formally empty shell has one too.", "What a shell has below the lowest energy that is counted, as in the 2s bands of N, O and F, is left out, so its count can be short.", "Energies are from the valence-band top, and states are counted down to −12 eV, or −17 for Sn 5s. A shell may have gaps between its marks, so its centre is a mean and needn't be a level. Weight in a distant band can pull a mark far out, and the centre too.", "The U lowers the filled states of the shell that it acts on and raises the empty ones, so these figures depend on its size.", "The shares of the highest filled and the lowest empty state are means over any states that are degenerate with them. Those within 0.3 eV can differ, since a flatter band nearby can outweigh that state.", "The rest of the states lies in shells that aren't named, such as most elements' outer s, or in no orbital, as between the atoms. Most metals' empty p shells aren't projected on, so their neighbours' counts and shares take in part of that weight.", "The empty d shell of Ca is projected on for the shares, and not for the counts.", "The d shell of Ca is wide enough to take in part of the neighbours' states, so its weight in the filled states can be too high.", "These states are calculated without spin–orbit coupling, which would split Sn 5p.", "The remaining notes are on the crystal's structure and ground state.", "In our tests on oxides, the gap in r²SCAN with a U missed measured ones by 0.5 eV on average, and was about as often too wide as too narrow.", "r²SCAN+U can choose the wrong magnetic order, or give one to a crystal that really has none."], "values": {"filled_shells": {"Fe 3d": {"electrons_per_atom": 5.7, "centre_eV": -5.43, "lower_mark_eV": -6.7, "upper_mark_eV": -1.5}, "Sn 5s": {"electrons_per_atom": 0.6, "centre_eV": -6.32, "lower_mark_eV": -7.1, "upper_mark_eV": -4.6}, "Sn 5p": {"electrons_per_atom": 0.9, "centre_eV": -3.88, "lower_mark_eV": -6.0, "upper_mark_eV": -2.2}, "O 2p": {"electrons_per_atom": 5.2, "centre_eV": -2.44, "lower_mark_eV": -5.4, "upper_mark_eV": -0.7}}, "shares_within_0.3_eV_of_the_valence_band_top_percent": {"O 2p": 79, "Fe 3d": 16, "Ca 3d": 1, "the rest": 3}, "shares_within_0.3_eV_of_the_conduction_band_bottom_percent": {"Fe 3d": 88, "O 2p": 7, "Sn 5s": 2, "Ca 3d": 1, "the rest": 2}, "shares_of_the_highest_filled_state_percent": {"O 2p": 79, "Fe 3d": 16, "Ca 3d": 2, "the rest": 2}, "shares_of_the_lowest_empty_state_percent": {"Fe 3d": 67, "Sn 5s": 11, "O 2p": 6, "Ca 3d": 1, "Sn 5p": 1, "the rest": 14}}, "structure": {"cell": {"a": 5.319, "c": 14.091}, "sites": [["Ca", "3a", 0, 0, 0], ["Fe", "3a", 0, 0, 0.2222], ["Fe", "3a", 0, 0, 0.7252], ["Sn", "3a", 0, 0, 0.5162], ["O", "9b", 0.0268, 0.3425, 0.7918], ["O", "9b", 0.0843, 0.7288, 0.2868]], "relaxed_in": "r²SCAN+U (U = 2.5 eV on Fe)", "starting_structure": "a calculated one from the Alexandria database"}, "ground_state": {"method": "r²SCAN+U", "program": "our DFT code", "energy_above_hull_meV_per_atom": 44, "magnetic_order": "ferrimagnetic"}, "notes_on_the_results": {"notes": ["The remaining notes are on the crystal's structure and ground state.", "The crystal's relaxation began in space group P1 with 10 atoms in the primitive cell, and ended within 0.03 Å of the higher symmetry of space group R3.", "Its opposed Fe moments are equal, as in an antiferromagnet, and it counts as ferrimagnetic only because no symmetry relates their sites."]}, "run_times": {"this_property": ["Our DFT code, r²SCAN+U single point with density of states, 2 runs (10 atoms, 6×6×6 k-mesh, 13×13×13 k-mesh for the density of states, spin-polarised): 52 to 53 s each on 16 vCPUs (AMD EPYC).", "Of these, the runs added for the analysis of the shells (methods run: r²SCAN+U) used 14 vCPU-minutes.", "Of these, the runs added for the analysis of the band edges (methods run: r²SCAN+U) used 14 vCPU-minutes.", "A calculation may also rest on runs that weren't added for it."]}}